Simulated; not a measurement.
{"fragment": "SiH3F", "formula": "SiH3F", "face": "Rh(211)", "about": "Part of a network of reactions for the thermal atomic layer deposition of Rh on itself. The slab was cut from the crystal at rev-vdW-DF2's lattice (a = 3.811 Å), and is 8.4 Å thick, with its lowest 50% of atoms held. It has (111) terraces three atoms wide, between (100) steps. In rev-vdW-DF2's tests of this slab with Cl, CO and an adatom, a finer k-mesh than the energies' moved an energy of adsorption by up to 0.02 eV (1.3%), a wider cell (where the site was the same) by 0.006 eV (0.4%), and more held layers by 0.03 eV (1.7%), where the percentages are of those energies' mean size. The clean slab has no moment in rev-vdW-DF2, but r²SCAN+rVV10 has a magnetic state that is 2 meV an atom lower, which isn't used.", "method": "Plane-wave PAW DFT. rev-vdW-DF2 made the structures and vibrations, from starts that learned potentials proposed, and r²SCAN+rVV10, optB88-vdW and RPBE are single points on those structures. optB88-vdW is close kin to rev-vdW-DF2, so their agreement shows little, and RPBE has no dispersion, so it binds large fragments too weakly. A star marks what is adsorbed. Each fragment is alone in its cell on a clean face, where a film that grows is crowded and rough. Energies are electronic, with no zero-point energy unless they say so. The slab is Rh72, with its lowest 36 atoms held, in a cell of 1.07 nm² by 25 Å, with a dipole correction. Its k-mesh is 2×2 shifted for structures and 3×3 for energies, which are extrapolated from a Gaussian smearing of 0.2 eV. Each energy had a search for lower electronic states. rev-vdW-DF2's also tested for a magnet, and the other methods have spin only where it found one. Free molecules and solids were relaxed in rev-vdW-DF2 too, in cells and meshes of their own, and each method has one cutoff for them and the slab. Atoms count as bonded within 1.22 times the sum of their covalent radii plus 0.1 Å, and hollows of different stacking aren't told apart. Wavenumbers are with the slab held still, so by the reduced mass the stretch of a bond to one of its atoms is too low, by up to about half where that atom is much the lighter.", "search": "The learned potential PET-MAD relaxed 40 starts, which were made by bringing the free molecule down onto the face, so a form that lies behind a barrier isn't among them. Another learned potential relaxed 96 more starts. DFT relaxed 3 of the proposed structures.", "known_errors": ["Against 9 binding energies of H, O and small molecules on Ru, Rh and Ir, derived from measurements, the mean absolute error was 0.33 eV (29% of the mean size) in rev-vdW-DF2, 0.49 (43%) in r²SCAN+rVV10, 0.33 (29%) in optB88-vdW and 0.29 (25%) in RPBE. In rev-vdW-DF2, all of them were too strong. RPBE's error is mostly that of NH₃ and two alkanes, which it binds too weakly or not at all. In rev-vdW-DF2, 7 differences between them of over 0.2 eV (0.61 on average) were 25% off, and 100% had the right sign. So rev-vdW-DF2 missed our pass mark (0.2 eV and 25%, with differences under 50% off and 85% right in sign). Trends between faces are barely tested. No measured case had a halogen, a precursor or a large ligand, or was on Mo or a compound.", "A random 75 early fragments were searched again, about three times as hard and from another seed. In rev-vdW-DF2 that found a state over 0.1 eV lower (3% of a mean formation energy) in 6 of them, by at most 0.8 eV. The larger ones among them had had about 50 to 65 starts on PET-MAD, where later ones have 112."], "first_starts_that_became_something_else_on_PET-MAD": {"SiHF* + 2 H*": 20, "SiF* + 3 H*": 19, "SiH2F* + H*": 1}, "outcome": "No minimum was found in which it stays whole. In rev-vdW-DF2 the lowest of its starts relaxed to SiF* + 3 H*.", "run_times": ["a search for a fragment's poses with the learned potential PET-MAD (77 atoms): 218 s on 16 vCPUs (AMD EPYC).", "relaxations with a learned potential, and not DFT (77 atoms): 27 s on one shared H100.", "rev-vdW-DF2 relaxation of a slab, 4 runs (72 to 77 atoms): 34 to 1,133 s each on 16 vCPUs (AMD EPYC, Intel Xeon).", "rev-vdW-DF2 single point on a slab, with a search for lower electronic states, 2 runs (72 atoms): 25 to 363 s each on 16 vCPUs (AMD EPYC).", "r²SCAN+rVV10 single point on a slab, with a search for lower electronic states (72 atoms): 122 s on 16 vCPUs (AMD EPYC).", "optB88-vdW single point on a slab, with a search for lower electronic states (72 atoms): 38 s on 16 vCPUs (AMD EPYC).", "RPBE single point on a slab, with a search for lower electronic states (72 atoms): 29 s on 16 vCPUs (AMD EPYC)."]}